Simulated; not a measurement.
{"formula": "Sr2BiAlSe5", "space_group": "Cmc2_1", "property": "band gap under pressure", "method": {"name": "r²SCAN+rVV10, from cells of slightly less and more volume with the shape and atoms relaxed, at 0 K", "program": "dft", "known_error": "In our tests of r²SCAN on nine mostly stiff crystals without moments, the gap's dE/d ln V was on average 1.0 eV from the measured one and its dE/dP 7 meV per GPa, though a soft crystal's error per GPa can be many times that."}, "notes": ["The slopes leave out spin–orbit coupling, which can change them.", "The remaining notes are on the crystal's structure and ground state.", "Without spin–orbit coupling, the gap in r²SCAN+rVV10 of a compound of Pb, Bi or Po can be far wider than the real one, as it is in PbTe and Bi₂Te₃.", "With spin–orbit coupling a gap in r²SCAN+rVV10 is usually too narrow, so it needn't be nearer the real one than the gap without."], "caution": "Some of these results are doubtful; see the notes after them.", "values": {"gap_slope_with_pressure_meV_per_GPa": -16.6, "gap_slope_with_log_volume_eV": 0.74, "least_direct_gap_slope_with_log_volume_eV": -0.02, "hydrostatic_bulk_modulus_GPa": 44.4}, "structure": {"cell": {"a": 4.112, "b": 18.415, "c": 12.969}, "sites": [["Sr", "4a", 0, 0.1129, 0], ["Sr", "4a", 0, 0.1247, 0.3527], ["Bi", "4a", 0, 0.2046, 0.6494], ["Al", "4a", 0, 0.4468, 0.2618], ["Se", "4a", 0, 0.0301, 0.6619], ["Se", "4a", 0, 0.2869, 0.996], ["Se", "4a", 0, 0.3215, 0.3155], ["Se", "4a", 0, 0.3527, 0.6745], ["Se", "4a", 0, 0.4931, 0.9207]], "relaxed_in": "r²SCAN+rVV10", "starting_structure": "a calculated one from the Alexandria database"}, "ground_state": {"method": "r²SCAN+rVV10", "program": "dft", "energy_above_hull_meV_per_atom": 3, "band_gap_eV": 2.06, "band_gap_with_spin_orbit_eV": 1.52, "magnetic_order": "none"}, "notes_on_the_results": {"notes": ["With 2% less and more volume (steps of 0.02 in ln V), and the shape and atoms relaxed, the pressure changes by +0.93 and −0.85 GPa, which is a bulk modulus of 44.4 GPa. Each 1% of volume changes a by 0.23%, b by 0.40% and c by 0.37%.", "The r²SCAN+rVV10 gap changes by −16 meV when squeezed and by +14 meV when stretched, so dE/d ln V is 0.74 eV and dE/dP is −16.6 meV per GPa.", "The least direct gap changes by 0 meV when squeezed and by −1 meV when stretched, so its dE/d ln V is −0.02 eV and its dE/dP is 0.4 meV per GPa.", "A slope of under 1 eV in the volume is within the method's error, so even its sign is unsure."]}, "run_times": {"this_property": ["r²SCAN+rVV10 relaxation in a fixed cell, 8 runs (18 atoms, 80 k-points): from 28 s (4 steps) to 2.0 min (7 steps) on 16 vCPUs, summing to 8.1 min.", "r²SCAN+rVV10 single point with band energies, 3 runs (18 atoms, 20 k-points, bands at 57 k-points): 27 to 34 s each on 16 vCPUs (AMD EPYC), summing to 88 s.", "Together these used 2.5 vCPU-hours."]}}